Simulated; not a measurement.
{"formula": "AgInMo2O8", "space_group": "P-3m1", "property": "Bader charges", "method": {"name": "r²SCAN, with Bader's analysis of the density", "program": "our DFT code", "known_error": "In our tests on over 100 crystals, our DFT code's and VASP's mean charges of an element differed by 0.01 e in the median, and by about 0.3 e at most, in perchlorates, where our DFT code's match a calculation with all the electrons."}, "notes": ["Sites are numbered by element in the order of the structure's list, and are given only where an element's atoms differ by 0.05 e or more.", "A Bader charge is not an oxidation state: in a salt it's usually smaller, and in an alloy it also counts how the atoms share the space.", "Our own script averages the atoms' charges, and gives any maximum of the density on a bond between two like atoms of a non-metal or metalloid to those atoms.", "The remaining notes are on the crystal's structure and ground state.", "r²SCAN puts Cu's and Ag's filled d levels too high, so such a compound's gap is typically 0.8 to 1.5 eV too narrow, and can close."], "caution": "The crystal's structure or ground state is in some doubt; see the notes after the results.", "values": {"mean_charges_e": {"Ag": 0.76, "In": 2.13, "Mo": 2.75, "O": -1.05}, "charges_of_unlike_sites_e": {"O1": -0.92, "O2": -1.09}, "mean_basin_volumes_Å3": {"Ag": 18.9, "In": 11.4, "Mo": 11.1, "O": 16.9}}, "structure": {"cell": {"a": 5.83, "c": 6.509}, "sites": [["Ag", "1a", 0, 0, 0], ["In", "1b", 0, 0, 0.5], ["Mo", "2d", "1/3", "2/3", 0.21], ["O", "2d", "1/3", "2/3", 0.9472], ["O", "6i", 0.1653, 0.8347, 0.2959]], "relaxed_in": "r²SCAN", "starting_structure": "a calculated one from the Alexandria database"}, "ground_state": {"method": "r²SCAN", "program": "our DFT code", "energy_above_hull_meV_per_atom": 27, "magnetic_order": "none"}, "notes_on_the_results": {"notes": ["The basins leave out 2% of the cell, where the density is under 0.001 electrons per bohr³.", "The remaining notes are on the crystal's structure and ground state.", "Another structure of this formula, one from the Materials Project in space group C2, lies 7 meV per atom below the crystal."]}, "run_times": {"this_property": ["Our DFT code, r²SCAN single point with Bader charges (12 atoms, 243 k-points): 11 s on 4 vCPUs (AMD EPYC)."]}}